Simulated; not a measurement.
{"formula": "La13In2", "space_group": "P-1", "property": "relaxed structure and formation energy", "method": {"name": "r²SCAN", "program": "dft", "known_error": "On alloys and other crystals with few anions or none in our tests, it missed measured formation enthalpies by 0.05 eV per atom and volumes by 1.5% on average. Its competing phases and elements may have used any of our builds. Put on one zero, their energies agreed within 0.13 meV per atom in nine of ten, but about one magnetic run in fifty ended in another state."}, "notes": ["DFT took every step of the relaxation. No distortion of lower symmetry was looked for, except any that an order of spins or orbitals brings, so the crystal may be unstable against one.", "The hull is built from a list of measured and predicted phases of these elements, in the same method. Most of those were relaxed by a learned potential and then loosely by DFT, which in a few left the potential's cell as it was.", "The states at the Fermi level are averaged over about 0.1 eV.", "A label such as La1 counts that element's sites, in the structure's order.", "The formation energy is relative to double hcp La and tetragonal In."], "caution": "Some of these results are doubtful; see the notes after them.", "values": {"formation_energy_eV_per_atom": -0.175, "energy_above_hull_meV_per_atom": 34, "cohesive_energy_eV_per_atom": 3.9, "band_gap_eV": 0.0, "states_at_fermi_level_per_eV_per_atom": 1.07, "unenhanced_sommerfeld_coefficient_mJ_per_K2_per_mol_of_atoms": 2.51, "density_g_per_cm3": 6.18, "volume_Å3_per_atom": 36.47, "magnetic_order": "antiferromagnetic", "kind_of_order_is_decided_in_this_method": true, "net_moment_μB_per_formula_unit": 0.0, "dimensions_of_bonding": 3, "is_polar": false, "nearest_neighbours_Å": {"La–In": 3.28, "La–La": 3.36}, "neighbours": {"La1": "12 La at 3.74 to 3.92 Å", "La2 and La5": "2 In at 3.28 to 3.49 Å and 9 La at 3.53 to 4.13 Å", "La3": "2 In at 3.48 and 3.60 Å and 11 La at 3.53 to 4.08 Å", "La4": "12 La at 3.55 to 4.08 Å [cuboctahedron]", "La6": "3 In (1 at 3.35, 1 at 3.96 and 1 at 3.97 Å) and 10 La at 3.36 to 4.14 Å", "La7": "1 In at 3.40 Å and 12 La at 3.72 to 4.14 Å", "In": "10 La at 3.28 to 3.97 Å"}, "lowest_mixture_of_other_formulas": [{"formula": "La3In", "space_group": "P6_3/mmc", "share_of_atoms": 0.533, "formation_energy_eV_per_atom": -0.392, "structure_is_by_analogy": true}, {"formula": "La", "share_of_atoms": 0.467}], "energy_above_that_mixture_meV_per_atom": 34}, "structure": {"cell": {"a": 6.708, "b": 8.911, "c": 10.105, "alpha": 68.68, "beta": 77.06, "gamma": 81.73}, "sites": [["La", "1a", 0, 0, 0], ["La", "2i", 0.0552, 0.427, 0.7169], ["La", "2i", 0.2106, 0.1773, 0.2343], ["La", "2i", 0.2546, 0.5994, 0.9418], ["La", "2i", 0.2791, -0.023, 0.6428], ["La", "2i", 0.4401, 0.3714, 0.43], ["La", "2i", 0.4781, 0.7946, 0.1453], ["In", "2i", 0.1218, 0.778, 0.4473]], "relaxed_in": "r²SCAN", "before_relaxation": {"source": "a calculated one from the Alexandria database", "space_group": "P-1", "cell": {"a": 6.364, "b": 8.292, "c": 10.731, "alpha": 71.91, "beta": 74.36, "gamma": 83.47}, "sites": [["La", "1a", 0, 0, 0], ["La", "2i", 0.0535, 0.4051, 0.7262], ["La", "2i", 0.1991, 0.1816, 0.2208], ["La", "2i", 0.265, 0.592, 0.9417], ["La", "2i", 0.3125, 0.0088, 0.6508], ["La", "2i", 0.4307, 0.3916, 0.4043], ["La", "2i", 0.4712, 0.7985, 0.1424], ["In", "2i", 0.1399, 0.7868, 0.4653]]}}, "notes_on_the_results": {"notes": ["The crystal's relaxation moved far from the starting structure.", "Started from a learned potential's guess instead, DFT relaxes the crystal into another form, which isn't clearly lower.", "The La₃In in the mixture lies 6 meV per atom below a measured form, which is in space group Pm-3m (COD 1538828).", "Another structure of this formula, one from Alexandria in space group P-1 too but with its atoms arranged differently, lies 7 meV per atom above the crystal.", "Only some starts reach its moments, and DFT often gives such a metal moments that the real one lacks, so this one's may not be real."]}, "run_times": {"relaxation_and_ground_state": ["The learned potential PET-MAD, first guess at the structure, which DFT may not use (15 atoms): 19 s on 4 vCPUs (Intel Xeon).", "r²SCAN single point, 50 runs: from 15 s (15 atoms, 72 k-points, light settings) to 8.8 min (15 atoms, 200 k-points, spin-polarised) on 16 vCPUs, summing to 88 min.", "r²SCAN relaxation, 11 runs: from 52 s (15 atoms, 36 k-points, 9 steps) to 20 min (15 atoms, 200 k-points, spin-polarised, 12 steps) on 16 vCPUs, summing to 72 min.", "r²SCAN single point with band energies (30 atoms, 96 k-points, bands at 154 k-points, spin-polarised): 11 min on 16 vCPUs (Intel Xeon).", "Together these used 46 vCPU-hours."]}}